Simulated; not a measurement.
{"formula": "C8H14N4O", "space_group": "P-1", "property": "orbital make-up of the electronic states", "method": {"name": "r²SCAN+rVV10, with Löwdin's projections of the states", "program": "our DFT code", "known_error": "In our tests on 61 crystals, our DFT code and VASP agreed within 0.05 eV on a centre and 1 point on a share nine times in ten, but another choice of orbitals often changes a share by 10 to 60% of itself, and typically moves a centre by 0.1 eV, or by 0.3 for an early metal's d and 0.7 for a metal's p."}, "notes": ["Our DFT code projects the states on free atoms' orbitals, made orthogonal by Löwdin's method, and our own script averages over energy, so counts and shares are approximate.", "A shell's centre is the mean energy of the middle 80% of its filled states, over all its element's atoms, and its marks are the means around their 10% and 90% points. Its count includes its share of the bonds, so a formally empty shell has one too.", "Energies are from the valence-band top, and states are counted down to −12 eV. A shell may have gaps between its marks, so its centre is a mean and needn't be a level. Weight in a distant band can pull a mark far out, and the centre too.", "The shares of the highest filled and the lowest empty state are means over any states that are degenerate with them. Those within 0.3 eV can differ, since a flatter band nearby can outweigh that state.", "The rest of the states lies in shells that aren't named, such as most elements' outer s, or in no orbital, as between the atoms.", "The remaining notes are on the crystal's structure and ground state.", "In a crystal of molecules, the gap in r²SCAN+rVV10 was typically 35 to 45% narrower than by G₀W₀ in our tests."], "caution": "Some of these results are doubtful; see the notes after them.", "structure": {"cell": {"a": 5.675, "b": 8.677, "c": 10.106, "alpha": 66.91, "beta": 79.73, "gamma": 87.89}, "sites": [["C", "2i", 0.0265, 0.2685, 0.2157], ["C", "2i", 0.1766, 0.1375, 0.305], ["C", "2i", 0.2492, 0.1552, 0.4332], ["C", "2i", 0.2648, 0.8535, 0.1353], ["C", "2i", 0.2648, 0.6166, 0.3807], ["C", "2i", 0.3471, 0.2234, 0.7582], ["C", "2i", 0.4099, 0.7192, 0.2293], ["C", "2i", 0.4512, 0.61, 0.1407], ["H", "2i", 0.0102, 0.3758, 0.2465], ["H", "2i", 0.0583, 0.0608, 0.1064], ["H", "2i", 0.0991, 0.3134, 0.0984], ["H", "2i", 0.0967, 0.1885, 0.4984], ["H", "2i", 0.0862, 0.5815, 0.3735], ["H", "2i", 0.155, 0.783, 0.7674], ["H", "2i", 0.248, 0.6887, 0.4491], ["H", "2i", 0.2462, 0.3351, 0.7099], ["H", "2i", 0.2459, 0.1465, 0.8651], ["H", "2i", 0.3196, 0.0388, 0.5025], ["H", "2i", 0.3426, 0.6381, 0.946], ["H", "2i", 0.3585, 0.5021, 0.4308], ["H", "2i", 0.3865, 0.256, 0.3956], ["H", "2i", 0.3702, 0.1513, 0.6901], ["O", "2i", 0.429, 0.5171, 0.8312], ["N", "2i", 0.1788, 0.9858, 0.1654], ["N", "2i", 0.2202, 0.8281, 0.0232], ["N", "2i", 0.2453, 0.0067, 0.2811], ["N", "2i", 0.3342, 0.6794, 0.0287]], "relaxed_in": "r²SCAN+rVV10", "starting_structure": "a measured one from the Crystallography Open Database"}, "values": {"filled_shells": {"C 2p": {"electrons_per_atom": 2.7, "centre_eV": -5.65, "lower_mark_eV": -8.4, "upper_mark_eV": -3.1}, "H 1s": {"electrons_per_atom": 0.6, "centre_eV": -5.67, "lower_mark_eV": -9.2, "upper_mark_eV": -3.7}, "O 2p": {"electrons_per_atom": 4.7, "centre_eV": -4.02, "lower_mark_eV": -7.5, "upper_mark_eV": -1.3}, "N 2p": {"electrons_per_atom": 3.4, "centre_eV": -5.46, "lower_mark_eV": -10.6, "upper_mark_eV": -1.0}}, "shares_within_0.3_eV_of_the_valence_band_top_percent": {"N 2p": 68, "C 2p": 19, "O 2p": 9, "H 1s": 3, "the rest": 1}, "shares_within_0.3_eV_of_the_conduction_band_bottom_percent": {"C 2p": 58, "N 2p": 21, "O 2p": 7, "H 1s": 6, "the rest": 8}, "shares_of_the_highest_filled_state_percent": {"N 2p": 66, "C 2p": 19, "O 2p": 10, "H 1s": 3, "the rest": 1}, "shares_of_the_lowest_empty_state_percent": {"C 2p": 56, "N 2p": 19, "O 2p": 8, "H 1s": 7, "the rest": 9}}, "ground_state": {"method": "r²SCAN+rVV10", "program": "our DFT code", "energy_above_hull_meV_per_atom": 202, "magnetic_order": "none"}, "notes_on_the_results": {"notes": ["What a shell has below the lowest energy that is counted, as in the 2s bands of N, O and F, is left out, so its count can be short. That limit may run through a band here, so the marks and centres of N 2p may depend on it.", "The remaining notes are on the crystal's structure and ground state.", "Its volume ends 10% smaller than in the measured structure from which it began. The calculation leaves out thermal and zero-point expansion."]}, "run_times": {"this_property": ["Our DFT code, r²SCAN+rVV10 single point with density of states (54 atoms, 60 k-points, 420-point k-mesh for the density of states): 1.7 min on 16 vCPUs (AMD EPYC)."]}}